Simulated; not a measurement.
{"formula": "K2PuO2Cl4", "space_group": "C2/m", "property": "relaxed structure and formation energy", "method": {"name": "r²SCAN+U (U = 1 eV on Pu)", "program": "dft", "known_error": "On 18 oxides and halides of Np and Pu in our tests, each left out of the fit of its elements' energies, it missed measured formation enthalpies by 0.04 eV per atom on average, but, partly against estimated enthalpies, it put some halides 0.05 to 0.27 too low."}, "notes": ["The values with spin–orbit coupling rest on a further run, with no atom moved and the spins started along c. All the others leave it out.", "The hull is built from a list of measured and predicted phases of these elements, in the same method. Most of those were relaxed by a learned potential and then loosely by DFT, which in a few left the potential's cell as it was.", "The energies of the metals with a U, and of O₂, F₂ and Cl₂, each have a shift that is fitted to measured formation enthalpies.", "The density takes Pu's mass number as 244.", "The formation energy is relative to bcc K, Pu's fitted energy, O₂'s fitted energy and Cl₂'s fitted energy.", "Our list of phases has no other structure of this formula, so none was compared.", "The moments on plutonium are the spins alone, without the orbital moment, which opposes the spin and is usually as large or larger. The real moments on plutonium, and their order, may be quite different, or they may vanish.", "Plutonium has no stable isotope, so this crystal is radioactive.", "The formation energy isn't corrected for spin–orbit coupling.", "In our tests on NpO₂ and PuO₂, the gap in r²SCAN+U was 0.9 to 1.4 eV too narrow (against the measured gaps in McCleskey et al., J. Appl. Phys. 113, 013515, 2013).", "r²SCAN+U can choose the wrong magnetic order, or give one to a crystal that really has none."], "caution": "Some of these results are doubtful; see the notes after them.", "structure": {"cell": {"a": 11.381, "b": 7.507, "c": 5.347, "beta": 88.47}, "sites": [["K", "4i", 0.3459, 0, 0.2728], ["Pu", "2a", 0, 0, 0], ["O", "4i", 0.1117, 0, 0.7736], ["Cl", "8j", 0.1165, 0.2603, 0.2325]], "relaxed_in": "r²SCAN+U (U = 1 eV on Pu)", "before_relaxation": {"source": "a calculated one, made by putting other elements into a structure from the Materials Project or the Crystallography Open Database and relaxing it with the learned potential PET-OMat", "space_group": "C2/m", "cell": {"a": 11.697, "b": 7.406, "c": 5.576, "beta": 92.24}, "sites": [["K", "4i", 0.3465, 0, 0.2583], ["Pu", "2a", 0, 0, 0], ["O", "4i", 0.1076, 0, 0.7848], ["Cl", "8j", 0.1155, 0.2597, 0.236]]}}, "values": {"formation_energy_eV_per_atom": -2.232, "energy_above_hull_meV_per_atom": 0, "band_gap_eV": 1.67, "gap_is_direct": false, "least_direct_gap_eV": 1.78, "density_g_per_cm3": 3.61, "volume_Å3_per_atom": 25.37, "magnetic_order": "ferromagnetic", "kind_of_order_is_decided_in_this_method": false, "net_moment_μB_per_formula_unit": 2.0, "band_gap_with_spin_orbit_eV": 1.71, "dimensions_of_bonding": 3, "is_polar": false, "nearest_neighbours_Å": {"Pu–O": 1.73, "Pu–Cl": 2.68, "K–Cl": 3.24}, "neighbours": {"K": "8 Cl (2 at 3.24, 4 at 3.27 and 2 at 3.57 Å) [KCl₈ cube]", "Pu": "2 O at 1.73 Å (180° apart) and 4 Cl at 2.68 Å [PuO₂Cl₄ octahedron, uneven bonds, angles 87 to 93°]", "O": "1 Pu at 1.73 Å", "Cl": "1 Pu at 2.68 Å and 4 K (1 at 3.24, 2 at 3.27 and 1 at 3.57 Å)"}, "shortest_distances_of_other_pairs_Å": {"K–O": 3.73}, "lowest_mixture_of_other_formulas": [{"formula": "KCl3", "space_group": "Pnma", "share_of_atoms": 0.444, "formation_energy_eV_per_atom": -1.182, "structure_is_from": "our own calculations"}, {"formula": "PuO2", "space_group": "Fm-3m", "share_of_atoms": 0.333, "formation_energy_eV_per_atom": -3.613, "structure_is_from": "the Materials Project"}, {"formula": "KCl", "space_group": "Fm-3m", "share_of_atoms": 0.222, "formation_energy_eV_per_atom": -2.226, "structure_is_from": "the Materials Project"}], "energy_above_that_mixture_meV_per_atom": -7}, "notes_on_the_results": {"notes": ["DFT reaches this structure both by itself and after a learned potential has taken the relaxation's first steps. No distortion of lower symmetry was looked for, except any that an order of spins or orbitals brings, so the crystal may be unstable against one.", "The lowest orders that were compared lie within 1 meV per magnetic atom of each other, so in this method the crystal would order only below about 10 K, if at all, unless other pairs of spins couple more strongly.", "The relaxed crystal is itself among the listed phases, one from Alexandria.", "The magnetic order is undecided, since the lowest states are too close to rank with confidence.", "Occupations of the f shells' natural orbitals, out of 1 for each spin, with U = 1 eV on Pu: Pu, majority 0.99 × 2, 0.69, 0.38 × 2, 0.09, 0.08 and minority 0.64, 0.28 × 2, 0.09, 0.08, 0.04, 0.00. These 5f orbitals are found without spin–orbit coupling, which would mix them, so the real states are combinations of them.", "The electrons with a U may settle in several states, and this is the lowest that a search found in this cell.", "The band gap is indirect, from the zone-boundary point k = (0, 0, 0.5) to the zone-boundary point k = (0.5, 0.5, 0). Both edges of the gap belong to the majority spin. The least direct gap within one spin lies at the zone-boundary point k = (0, 0, 0.5). Here k is in the reciprocal axes of the conventional cell."]}, "run_times": {"relaxation_and_ground_state": ["The learned potential PET-OMat, first guess at the structure, which DFT may not use (9 atoms): 9 s on 4 vCPUs (Intel Xeon).", "r²SCAN+U single point, 14 runs: from 17 s (9 atoms, 50 k-points, light settings) to 69 s (9 atoms, 36 k-points, spin-polarised) on 4 vCPUs (Intel Xeon), summing to 9.1 min.", "r²SCAN+U single point, 6 runs (spin-polarised): from 9 s (18 atoms, 30 k-points, light settings) to 42 s (18 atoms, 96 k-points) on 16 vCPUs, summing to 2.5 min.", "r²SCAN+U search for the lowest filling of the orbitals, 3 runs (9 atoms, 12 k-points, spin-polarised, light settings): 17 to 21 s each on 4 vCPUs (Intel Xeon), summing to 58 s.", "r²SCAN+U relaxation, 2 runs (9 atoms, spin-polarised): 19 s (30 k-points, 6 steps) and 35 s (48 k-points, 9 steps) on 16 vCPUs (AMD EPYC).", "r²SCAN+U single point with band energies, 3 runs (9 atoms, 192 k-points, spin-polarised): from 14 s (bands at 38 k-points) to 43 s (bands at 99 k-points) on 16 vCPUs, summing to 73 s.", "r²SCAN+U single point with band energies (9 atoms, 30 k-points, bands at 17 k-points, spin-polarised): 44 s on 4 vCPUs (Intel Xeon).", "r²SCAN+U+SOC single point with band energies (9 atoms, 30 k-points, bands at 17 k-points): 42 s on 16 vCPUs (Intel Xeon).", "Together these used 2.1 vCPU-hours."]}}